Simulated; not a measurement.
{"formula": "CoMnP2O7", "space_group": "P1", "property": "refractive index and optical absorption", "method": {"name": "r²SCAN+U by independent particles, moved to HSE06's gap, without excitons, local fields, phonons or spin–orbit coupling", "program": "dft", "known_error": "We have no test on magnets, and in our tests on 54 other crystals with direct gaps over 1.2 eV, it missed the refractive index measured below the gap by 3% on average."}, "notes": ["In a magnet one shift for all transitions is crude, and those within an ion's own shell, which colour many such crystals, are missing.", "The onsets share the error of HSE06's gap. In our tests on 44 magnetic insulators of 3d metals, HSE06 missed the measured gap, mostly an edge of absorption, by 0.7 eV on average, and was usually too wide.", "The remaining notes are on the crystal's structure and ground state.", "In our tests on oxides, the gap in r²SCAN with a U missed measured ones by 0.5 eV on average, and was about as often too wide as too narrow.", "r²SCAN+U can choose the wrong magnetic order, or give one to a crystal that really has none.", "With a U, an order of the d orbitals can distort a crystal far more than it really does."], "caution": "Some of these results are doubtful; see the notes after them.", "values": {"refractive_index_at_long_wavelengths": 1.7, "electronic_permittivity": 2.89, "refractive_index_at_589_nm": 1.72, "refractive_index_at_589_nm_by_polarisation": {"at 22° from a": 1.7, "at 32° from c": 1.72, "at 22° from b": 1.73}, "birefringence_at_long_wavelengths": 0.025, "birefringence_at_589_nm": 0.027, "abbe_number": 66, "onset_of_direct_absorption_at_1_per_μm_eV": 5.19, "onset_above_band_gap_eV": 0.62, "onset_of_direct_absorption_at_10_per_μm_eV": 7.23, "direct_absorption_at_589_nm_per_μm": 0, "efficiency_of_an_ideal_solar_cell_0.5_μm_thick_by_direct_absorption_percent": 0.0}, "structure": {"cell": {"a": 4.523, "b": 5.331, "c": 5.371, "alpha": 104.15, "beta": 97.62, "gamma": 97.77}, "sites": [["Co", "1a", 0, 0, 0], ["Mn", "1a", 0.0083, 0.3798, 0.6178], ["P", "1a", 0.411, 0.9018, 0.5361], ["P", "1a", 0.5932, 0.4679, 0.1055], ["O", "1a", 0.2167, 0.7808, 0.7037], ["O", "1a", 0.2377, 0.0511, 0.3769], ["O", "1a", 0.2931, 0.315, 0.9415], ["O", "1a", 0.4991, 0.6512, 0.3523], ["O", "1a", 0.7135, 0.0638, 0.6866], ["O", "1a", 0.7689, 0.6305, 0.96], ["O", "1a", 0.7861, 0.2983, 0.2243]], "relaxed_in": "r²SCAN+U (U = 2.3 eV on Co and 1.7 eV on Mn)", "starting_structure": "a calculated one from the Open Quantum Materials Database"}, "ground_state": {"method": "r²SCAN+U", "program": "dft", "energy_above_hull_meV_per_atom": 2, "magnetic_order": "antiferromagnetic"}, "notes_on_the_results": {"notes": ["Every transition is moved up by 1.34 eV, which makes the least direct gap 4.58 eV, as in HSE06. That is also its band gap, to within 0.02 eV.", "The transition across r²SCAN+U's least direct gap is forbidden or nearly so: its Kane energy 2|p|²/m is under 0.01 eV. No transition at that point up to 3.0 eV higher has a mean Kane energy of 1 eV.", "Direct absorption that is under 1 per μm, but can still matter in a thick piece, begins at the least direct gap of 4.58 eV.", "Some polarisation reaches 1 per μm at 4.88 eV, but from 4.94 to 5.18 eV none does, and only at 5.91 eV do they all. The first polarisation lies nearly perpendicular to the ac plane and the last at 40° from a, 51° apart. In between, the strongest absorption falls back to 0.00 per μm, at 5.08 eV.", "A weaker band lies below the main absorption, and the onset at 1 per μm may be either's.", "The remaining notes are on the crystal's structure and ground state.", "The crystal's structure is within 0.1 Å of space group C2.", "The crystal's relaxation began in space group C2 with 11 atoms in the primitive cell, and didn't keep that symmetry."]}, "run_times": {"this_property": ["HSE06 single point with band energies (22 atoms, 24 k-points, bands at 4 k-points, spin-polarised): 1.9 min on 16 vCPUs (AMD EPYC).", "r²SCAN+U single point with independent-particle optics, 2 runs (22 atoms, 168 k-points, spin-polarised): 2.2 min (1 k-point for the optics, 53 empty bands) and 16 min (78 empty bands) on 16 vCPUs (AMD EPYC).", "Together these used 5.5 vCPU-hours."]}}